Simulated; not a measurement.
{"formula": "K2PbF4", "space_group": "Pbam", "property": "elastic stiffness", "method": {"name": "r²SCAN, from the stresses under strains of about 1% with the atoms relaxed, at 0 K", "program": "dft", "known_error": "In our tests of r²SCAN on semiconductors and insulators without moments, the bulk modulus was typically 6% from the measured one (167 crystals), and the shear modulus 4%, mostly too high (57)."}, "notes": ["The constants are the independent ones, in Voigt's notation, with x along a and y in the plane of a and b.", "The first three moduli are a polycrystal's, as Hill's means of Reuss's and Voigt's bounds, and they give the sound speeds and the Debye temperature. The hydrostatic bulk modulus is a single crystal's, in the limit of zero pressure. The minimum conductivity is Cahill's estimate of what vibrations alone would carry in the same solid fully disordered, at high temperature, and isn't the crystal's.", "An elastically stable crystal can still have unstable vibrations.", "The values leave out spin–orbit coupling.", "The remaining notes are on the crystal's structure and ground state.", "Without spin–orbit coupling, the gap in r²SCAN of a halide of Tl or Pb is typically about 10% too narrow.", "With spin–orbit coupling a gap in r²SCAN is usually too narrow, so it needn't be nearer the real one than the gap without."], "values": {"bulk_modulus_GPa": 33.3, "shear_modulus_GPa": 13.6, "young_modulus_GPa": 35.9, "poisson_ratio": 0.32, "elastically_stable": true, "elastic_constants_GPa": {"C11": 64.4, "C12": 20.5, "C13": 30.7, "C22": 33.2, "C23": 30.0, "C33": 65.6, "C44": 15.5, "C55": 15.5, "C66": 13.0}, "density_g_per_cm3": 4.46, "hydrostatic_bulk_modulus_GPa": 30.4, "bulk_modulus_bounds_GPa": [30.4, 36.2], "shear_modulus_bounds_GPa": [12.9, 14.3], "universal_anisotropy_index": 0.73, "bulk_over_shear_modulus": 2.45, "young_moduli_along_x_y_z_GPa": [47.9, 18.6, 35.6], "linear_compressibilities_along_x_y_z_per_TPa": [7.35, 25.4, 0.18], "longitudinal_sound_speed_km_per_s": 3.39, "transverse_sound_speed_km_per_s": 1.74, "mean_sound_speed_km_per_s": 1.95, "debye_temperature_K": 217, "minimum_lattice_thermal_conductivity_W_per_m_K": 0.53}, "structure": {"cell": {"a": 6.491, "b": 10.752, "c": 3.853}, "sites": [["K", "4g", 0.0642, 0.3168, 0], ["Pb", "2b", 0, 0, 0.5], ["F", "4g", 0.2309, 0.0433, 0], ["F", "4h", 0.1539, 0.7953, 0.5]], "relaxed_in": "r²SCAN", "starting_structure": "a calculated one from the Alexandria database"}, "ground_state": {"method": "r²SCAN", "program": "dft", "energy_above_hull_meV_per_atom": 14, "magnetic_order": "none"}, "run_times": {"this_property": ["r²SCAN relaxation in a fixed cell for the elastic constants, 7 runs (14 atoms, 72 k-points): from 11 s (1 step) to 25 s (4 steps) on 4 vCPUs, summing to 2.3 min."]}}